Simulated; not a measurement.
{"kind": "a ferroelectric domain wall in a random alloy", "material": "Al₀.₇₉₆B₀.₂₀₄N", "phase": "wurtzite (P6₃mc), whose non-polar parent has flat hexagonal layers. That phase is assumed, and needn't be the stable one, nor switch in practice", "condition": "on its own relaxed lattice", "wall": "180° wall on (10-10), the zigzag inversion boundary IDB*", "method": "Plane-wave PAW DFT at 0 K, with no applied field and no zero-point energy, in the DFT code, whose builds are named with the runs below. The main method is r²SCAN+rVV10, on whose forces the structures were relaxed. The periodic cell has 216 sites and two walls, and is 23 Å long. It holds one random arrangement (number 3), with the guests spread evenly over the planes, and its lattice is the single domain's, relaxed in the host's shape. The wall's energy is the mean of four walls, from two cells in which the domains have changed places, so that the alloy's local preference for either domain cancels. One wall was then put at four places, 2.6 Å apart, which climbing elastic bands join, with the wall held flat, so that all the rows of atoms in one plane reverse together. A wall that moves row by row meets lower barriers. The learned potential PET-MAD proposed starts and steps. It relaxed 6 shaken copies of each single domain, 11 of each place of the wall and several starting paths for each band, and DFT tried the lowest. A copy of a single domain in which a row had reversed wasn't counted, though in a rich alloy one can be lower. The values in r²SCAN, PBEsol, LDA and HSE06 are single points on the main method's structures, stretched as each one's lattice of the pure host is, which tend to agree better than separate relaxations would. In a rich alloy the pure host's stretch leaves the other methods under stress. The DFT code's energies are on a shifted 2×2×1 k-mesh, at a cutoff of 540 eV (510 in HSE06). Its search for lower electronic states was on for each of those points, which were closed shells, without spin.", "numerical_checks": "One arrangement in a small cell is only a sample. Along one series of AlScN the wall's energy strayed from a smooth trend by up to about 20%. Barriers hold only for the cell that is named, since in AlN eight lone defects' effects on one changed by 100% of their mean size, on average, in a cell of twice the area.", "series": ["The 180° wall on (10-10), the zigzag inversion boundary IDB*, in AlN alloyed with B, in arrangement 3, changing the share of its Al that is replaced", "The 180° wall on (10-10), the zigzag inversion boundary IDB*, in AlN with about 21% of its Al replaced, in arrangement 3, changing the guests"], "lab_check": "No measured barrier or binding energy was found, nor any directly measured wall energy, so those are unchecked. The main method met five of six marks on walls' structure and gap, which were set beforehand. At GaN's (10-10) wall one domain's Ga layers lie 7.5 pm along c from the other's N layers, against a measured 8 ± 1 (7% less), and the wall expands by 4.7 pm, against 0 ± 4, which is the miss (1.7% of the planes' spacing; Labat et al., doi:10.1021/acsnano.5b03857). That plane is lower than (11-20), as is seen. The gap there is unchanged within 0.4%, where luminescence suggests a fall of 0.55% (arXiv:1607.04036). That met its mark only barely, so small changes of a gap shouldn't be trusted. In GaN with 31% Sc, the steps between facing columns are 2% larger for the metals, and 15% smaller for N, than those imaged in a film that its authors modelled at that share (arXiv:2312.08645).", "wall_energy_mJ_per_m2": {"r²SCAN+rVV10": 293, "r²SCAN": 279, "PBEsol": 284, "LDA": 302, "HSE06": 281}, "mean_barrier_of_the_three_steps_in_both_directions_mJ_per_m2": {"r²SCAN+rVV10": 507, "r²SCAN": 503, "PBEsol": 488, "LDA": 515, "HSE06": 515}, "agreement": "The methods agree on the sign of the wall's energy, and span 8% of the largest value. The methods agree on the sign of the mean barrier to one step of the wall, and span 5% of the largest value.", "frame": "The wall lies in the xy plane, with the domain A above it and B below, and a step moves it upwards, so that B grows. From the non-polar parent, A's cations are shifted against its anions towards +x, and B's towards −x, and at a 90° wall both towards +z as well. A row is a line of atoms along x.", "steps": [{"band": 1, "cations_in_the_rows_that_reverse": {"Al": 10, "B": 2}, "barrier_upwards_and_downwards_eV": {"r²SCAN+rVV10": [2.87, 2.7], "r²SCAN": [2.842, 2.719], "PBEsol": [2.794, 2.521], "LDA": [2.899, 2.576], "HSE06": [2.898, 2.723]}}, {"band": 2, "cations_in_the_rows_that_reverse": {"Al": 10, "B": 2}, "barrier_upwards_and_downwards_eV": {"r²SCAN+rVV10": [2.912, 3.455], "r²SCAN": [2.916, 3.47], "PBEsol": [2.79, 3.316], "LDA": [2.887, 3.389], "HSE06": [2.957, 3.542]}}, {"band": 3, "cations_in_the_rows_that_reverse": {"Al": 9, "B": 3}, "barrier_upwards_and_downwards_eV": {"r²SCAN+rVV10": [2.43, 2.072], "r²SCAN": [2.409, 2.011], "PBEsol": [2.408, 2.098], "LDA": [2.521, 2.271], "HSE06": [2.498, 2.096]}}], "in_r²SCAN+rVV10": {"lattice_Å": {"a": 3.0, "c": 4.815}, "shift_between_the_domains_as_a_share_of_the_pure_host's": 0.98, "wall's_area_in_the_cell_Å2": 86.7, "pure_host's_wall_energy_mJ_per_m2": 257, "bonds_and_charges": {"about": "An ion's neighbours are the counter-ions within 1.27 times the mean of its three shortest bonds.", "in_a_single_domain": {"Al": {"ions_by_number_of_neighbours": {"4": 86}, "shortest_mean_longest_bond_Å": [1.811, 1.876, 1.947], "least_and_most_Bader_charge": [2.48, 2.51]}, "N": {"least_and_most_Bader_charge": [-2.51, -2.14]}, "B": {"ions_by_number_of_neighbours": {"4": 22}, "shortest_mean_longest_bond_Å": [1.554, 1.658, 1.933], "least_and_most_Bader_charge": [2.14, 2.21]}}, "within_2.9_Å_of_the_walls": {"Al": {"ions_by_number_of_neighbours": {"4": 39}, "shortest_mean_longest_bond_Å": [1.786, 1.874, 1.98], "least_and_most_Bader_charge": [2.49, 2.51]}, "N": {"least_and_most_Bader_charge": [-2.52, -2.3]}, "B": {"ions_by_number_of_neighbours": {"3": 1, "4": 8}, "shortest_mean_longest_bond_Å": [1.513, 1.632, 1.732], "least_and_most_Bader_charge": [2.19, 2.25]}}}}, "gap_on_the_k-mesh,_which_misses_Γ,_in_a_single_domain_and_with_the_walls_eV": {"r²SCAN+rVV10": [5.41, 4.62], "HSE06": [6.16, 5.37]}, "structure_in_r²SCAN+rVV10": {"about": "The atoms within 2.9 Å of the plane where the domains were joined, in Å.", "cell": [[9.631, 0.0, 0.0], [0.0, 8.999, 0.0], [0.171, 1.497, 23.459]], "atoms": ["Al -0.406 6.111 -1.861", "N 2.666 6.047 -1.783", "Al -0.372 -0.037 -1.739", "N 2.539 0.170 -1.640", "Al -0.260 2.964 -1.730", "N 2.447 2.846 -1.825", "Al 4.535 5.992 -1.742", "N 7.349 6.218 -1.764", "Al 4.436 0.048 -1.708", "N 7.375 -0.179 -1.714", "Al 4.363 2.979 -1.703", "N 7.508 2.995 -1.703", "Al 2.053 7.532 -0.856", "N 0.218 7.492 -0.912", "B 1.921 1.485 -0.905", "N 0.315 1.459 -0.784", "Al 2.027 4.493 -0.969", "N 0.123 4.585 -0.974", "B 6.753 7.515 -1.262", "N 5.264 7.525 -0.943", "Al 6.890 1.457 -0.867", "N 5.028 1.517 -0.861", "Al 7.001 4.586 -0.813", "N 5.075 4.483 -0.852", "Al 0.193 7.522 0.923", "N 2.126 7.459 0.967", "B 0.456 1.488 0.905", "N 2.081 1.518 0.741", "Al 0.231 4.514 0.906", "N 2.134 4.525 0.864", "Al 5.368 7.472 0.943", "N 7.203 7.356 1.145", "Al 5.136 1.496 0.968", "N 6.999 1.473 0.972", "Al 5.211 4.521 0.995", "N 7.141 4.655 1.114", "Al 2.717 9.000 1.720", "N -0.120 9.197 1.680", "Al 2.697 3.029 1.733", "N -0.105 2.819 1.656", "Al 2.761 5.969 1.803", "N -0.366 6.013 1.868", "Al 7.656 8.996 1.857", "N 4.608 8.956 1.786", "Al 7.646 2.955 1.840", "N 4.568 3.009 1.801", "B 7.670 6.098 1.888", "N 4.603 6.028 1.785"]}, "run_times": ["r²SCAN+rVV10 relaxation of the unit cell, with starts or steps proposed by the learned potential PET-MAD, and its Berry phases (4 atoms): 26 s on 8 vCPUs (AMD EPYC).", "r²SCAN+rVV10 relaxations and elastic bands of a clean wall in the DFT code, with starts or steps proposed by the learned potential PET-MAD (36 atoms): 259 s on 8 vCPUs (AMD EPYC).", "r²SCAN+rVV10 single points, with a search for lower electronic states (36 atoms): 39 s on 8 vCPUs (AMD EPYC).", "r²SCAN+rVV10 relaxations of the alloy's two single domains, in the DFT code, with starts or steps proposed by the learned potential PET-MAD (216 atoms): 419 s on 16 vCPUs (AMD EPYC).", "r²SCAN+rVV10 relaxations of the alloy with the wall at one place, in the DFT code, with starts or steps proposed by the learned potential PET-MAD, 5 runs (216 atoms): 194 to 283 s each on 16 vCPUs (AMD EPYC, Intel Xeon).", "r²SCAN+rVV10 elastic bands of one step of the wall, in the DFT code, with starts or steps proposed by the learned potential PET-MAD, 3 runs (216 atoms): 1,461 to 2,437 s each on 16 vCPUs (AMD EPYC).", "r²SCAN+rVV10 single points, with a search for lower electronic states (216 atoms): 333 s on 16 vCPUs (AMD EPYC).", "r²SCAN relaxation of the unit cell, with starts or steps proposed by the learned potential PET-MAD, and its Berry phases (4 atoms): 22 s on 8 vCPUs (AMD EPYC).", "r²SCAN single points, with a search for lower electronic states (216 atoms): 347 s on 16 vCPUs (Intel Xeon).", "PBEsol relaxation of the unit cell, with starts or steps proposed by the learned potential PET-MAD, and its Berry phases (4 atoms): 20 s on 8 vCPUs (AMD EPYC).", "PBEsol single points, with a search for lower electronic states (216 atoms): 243 s on 16 vCPUs (AMD EPYC).", "LDA relaxation of the unit cell, with starts or steps proposed by the learned potential PET-MAD, and its Berry phases (4 atoms): 17 s on 8 vCPUs (AMD EPYC).", "LDA single points, with a search for lower electronic states (216 atoms): 130 s on 16 vCPUs (AMD EPYC).", "HSE06 relaxation of the unit cell, with starts or steps proposed by the learned potential PET-MAD (4 atoms): 19 s on 8 vCPUs (AMD EPYC).", "HSE06 single points, with a search for lower electronic states (216 atoms): 96 s on one H200."]}